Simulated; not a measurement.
{"formula": "LiMo2SbO8", "space_group": "C2/c", "property": "infrared spectrum", "method": {"name": "r²SCAN, from the harmonic vibrations at Γ and the Born charges", "program": "dft", "known_error": "In our tests of r²SCAN on 200 measured infrared and Raman lines of 41 crystals, half of the frequencies were within 1.6% and nine in ten within 7%, soft ones worst, but no intensity was compared with a measurement."}, "notes": ["By symmetry, the optical modes are 16Ag + 17Bg, seen in Raman spectra alone; and 18Au + 18Bu, seen in infrared spectra alone.", "Only a few kinds of bond are examined in naming a mode's motion, so it may also stretch others.", "The lines are at their harmonic, transverse frequencies. Stability away from Γ wasn't calculated. Intensities are areas, averaged over directions and for a mole of the formula as it's written. A relative one has the largest as 100, and is null where symmetry forbids the line. Brackets give the direction of the field that is absorbed. Only the main shares of the kinetic energy are given.", "The values leave out spin–orbit coupling.", "The remaining notes are on the crystal's structure and ground state.", "The gap in r²SCAN is typically 20 to 30% too narrow, by our tests."], "caution": "Some of these results are doubtful; see the notes after them.", "structure": {"cell": {"a": 21.672, "b": 4.943, "c": 5.56, "beta": 100.37}, "sites": [["Li", "4c", 0.25, 0.25, 0], ["Mo", "8f", 0.1387, 0.2481, 0.2825], ["Sb", "4e", 0, 0.69, 0.25], ["O", "8f", 0.0526, 0.4097, 0.1175], ["O", "8f", 0.1048, 0.0454, 0.487], ["O", "8f", 0.1612, 0.4542, 0.9551], ["O", "8f", 0.2102, 0.0931, 0.2811]], "relaxed_in": "r²SCAN", "starting_structure": "a calculated one from the Materials Project"}, "values": {"infrared_active_lines": 36, "strongest_line_cm-1": 688, "its_intensity_km_per_mol": 2754, "total_intensity_km_per_mol": 13962, "highest_polar_longitudinal_frequency_cm-1": 956, "lines": [{"frequency_cm-1": 67, "symmetry": "Bu (⊥ b)", "relative_intensity": 2, "raman_active": false, "kinetic_energy": "Sb 58%, Mo 21%, O 20%"}, {"frequency_cm-1": 70, "symmetry": "Bg", "relative_intensity": null, "raman_active": true, "kinetic_energy": "Mo 49%, O 26%, Sb 25%"}, {"frequency_cm-1": 76, "symmetry": "Ag", "relative_intensity": null, "raman_active": true, "kinetic_energy": "Mo 64%, O 36%"}, {"frequency_cm-1": 103, "symmetry": "Bg", "relative_intensity": null, "raman_active": true, "kinetic_energy": "Sb 76%, Mo 17%"}, {"frequency_cm-1": 113, "symmetry": "Ag", "relative_intensity": null, "raman_active": true, "kinetic_energy": "O 52%, Mo 43%"}, {"frequency_cm-1": 122, "symmetry": "Au (∥ b)", "relative_intensity": 0, "raman_active": false, "kinetic_energy": "Sb 58%, Mo 21%, O 18%"}, {"frequency_cm-1": 129, "symmetry": "Bu (⊥ b)", "relative_intensity": 1, "raman_active": false, "kinetic_energy": "O 75%, Mo 15%"}, {"frequency_cm-1": 141, "symmetry": "Ag", "relative_intensity": null, "raman_active": true, "kinetic_energy": "O 63%, Mo 33%"}, {"frequency_cm-1": 152, "symmetry": "Bg", "relative_intensity": null, "raman_active": true, "kinetic_energy": "Mo 64%, Sb 21%, O 16%"}, {"frequency_cm-1": 159, "symmetry": "Au (∥ b)", "relative_intensity": 2, "raman_active": false, "kinetic_energy": "Mo 62%, O 30%"}, {"frequency_cm-1": 171, "symmetry": "Bu (⊥ b)", "relative_intensity": 6, "raman_active": false, "kinetic_energy": "O 46%, Sb 33%"}, {"frequency_cm-1": 175, "symmetry": "Bu (⊥ b)", "relative_intensity": 4, "raman_active": false, "kinetic_energy": "O 44%, Mo 34%"}, {"frequency_cm-1": 182, "symmetry": "Bg", "relative_intensity": null, "raman_active": true, "kinetic_energy": "O 60%, Sb 34%"}, {"frequency_cm-1": 186, "symmetry": "Ag", "relative_intensity": null, "raman_active": true, "kinetic_energy": "Sb 40%, Mo 32%, O 28%"}, {"frequency_cm-1": 201, "symmetry": "Au (∥ b)", "relative_intensity": 0, "raman_active": false, "kinetic_energy": "Li 63%, Mo 19%, O 18%"}, {"frequency_cm-1": 207, "symmetry": "Bu (⊥ b)", "relative_intensity": 17, "raman_active": false, "kinetic_energy": "Li 53%, O 32%"}, {"frequency_cm-1": 209, "symmetry": "Ag", "relative_intensity": null, "raman_active": true, "kinetic_energy": "O 90%"}, {"frequency_cm-1": 211, "symmetry": "Au (∥ b)", "relative_intensity": 23, "raman_active": false, "kinetic_energy": "O 56%, Li 35%"}, {"frequency_cm-1": 214, "symmetry": "Bg", "relative_intensity": null, "raman_active": true, "kinetic_energy": "O 76%"}, {"frequency_cm-1": 224, "symmetry": "Bu (⊥ b)", "relative_intensity": 1, "raman_active": false, "kinetic_energy": "O 40%, Li 38%"}, {"frequency_cm-1": 227, "symmetry": "Au (∥ b)", "relative_intensity": 1, "raman_active": false, "kinetic_energy": "O 52%, Li 26%, Mo 22%"}, {"frequency_cm-1": 230, "symmetry": "Ag", "relative_intensity": null, "raman_active": true, "kinetic_energy": "Sb 38%, O 32%, Mo 30%"}, {"frequency_cm-1": 246, "symmetry": "Au (∥ b)", "relative_intensity": 5, "raman_active": false, "kinetic_energy": "O 60%, Mo 23%, Li 16%"}, {"frequency_cm-1": 248, "symmetry": "Bg", "relative_intensity": null, "raman_active": true, "kinetic_energy": "O 55%, Mo 27%, Sb 18%"}, {"frequency_cm-1": 252, "symmetry": "Bu (⊥ b)", "relative_intensity": 4, "raman_active": false, "kinetic_energy": "O 52%, Li 37%"}, {"frequency_cm-1": 257, "symmetry": "Bg", "relative_intensity": null, "raman_active": true, "kinetic_energy": "O 50%, Mo 44%"}, {"frequency_cm-1": 271, "symmetry": "Bu (⊥ b)", "relative_intensity": 3, "raman_active": false, "kinetic_energy": "O 64%, Li 18%, Mo 18%"}, {"frequency_cm-1": 278, "symmetry": "Bg", "relative_intensity": null, "raman_active": true, "kinetic_energy": "O 98%"}, {"frequency_cm-1": 279, "symmetry": "Ag", "relative_intensity": null, "raman_active": true, "kinetic_energy": "O 87%"}, {"frequency_cm-1": 282, "symmetry": "Au (∥ b)", "relative_intensity": 0, "raman_active": false, "kinetic_energy": "Li 45%, O 36%, Mo 19%"}, {"frequency_cm-1": 291, "symmetry": "Ag", "relative_intensity": null, "raman_active": true, "kinetic_energy": "O 93%"}, {"frequency_cm-1": 301, "symmetry": "Bu (⊥ b)", "relative_intensity": 8, "raman_active": false, "kinetic_energy": "O 68%, Li 26%"}, {"frequency_cm-1": 317, "symmetry": "Au (∥ b)", "relative_intensity": 17, "raman_active": false, "kinetic_energy": "O 72%, Mo 22%"}, {"frequency_cm-1": 322, "symmetry": "Au (∥ b)", "relative_intensity": 2, "raman_active": false, "kinetic_energy": "O 93%"}, {"frequency_cm-1": 323, "symmetry": "Bu (⊥ b)", "relative_intensity": 4, "raman_active": false, "kinetic_energy": "O 92%"}, {"frequency_cm-1": 326, "symmetry": "Ag", "relative_intensity": null, "raman_active": true, "kinetic_energy": "O 88%"}, {"frequency_cm-1": 335, "symmetry": "Bu (⊥ b)", "relative_intensity": 48, "raman_active": false, "kinetic_energy": "O 43%, Li 34%, Mo 22%"}, {"frequency_cm-1": 335, "symmetry": "Bg", "relative_intensity": null, "raman_active": true, "kinetic_energy": "O 80%, Mo 20%"}, {"frequency_cm-1": 355, "symmetry": "Au (∥ b)", "relative_intensity": 6, "raman_active": false, "kinetic_energy": "O 74%, Li 17%"}, {"frequency_cm-1": 361, "symmetry": "Bg", "relative_intensity": null, "raman_active": true, "kinetic_energy": "O 85%, Mo 15%"}, {"frequency_cm-1": 373, "symmetry": "Bu (⊥ b)", "relative_intensity": 36, "raman_active": false, "kinetic_energy": "O 88%"}, {"frequency_cm-1": 376, "symmetry": "Au (∥ b)", "relative_intensity": 2, "raman_active": false, "kinetic_energy": "Li 56%, O 38%"}, {"frequency_cm-1": 387, "symmetry": "Au (∥ b)", "relative_intensity": 0, "raman_active": false, "kinetic_energy": "O 87%"}, {"frequency_cm-1": 389, "symmetry": "Ag", "relative_intensity": null, "raman_active": true, "kinetic_energy": "O 84%, Mo 15%"}, {"frequency_cm-1": 391, "symmetry": "Bu (⊥ b)", "relative_intensity": 0, "raman_active": false, "kinetic_energy": "O 80%"}, {"frequency_cm-1": 393, "symmetry": "Bg", "relative_intensity": null, "raman_active": true, "kinetic_energy": "O 96%"}, {"frequency_cm-1": 403, "symmetry": "Ag", "relative_intensity": null, "raman_active": true, "kinetic_energy": "O 97%"}, {"frequency_cm-1": 412, "symmetry": "Bg", "relative_intensity": null, "raman_active": true, "kinetic_energy": "O 92%"}, {"frequency_cm-1": 419, "symmetry": "Au (∥ b)", "relative_intensity": 0, "raman_active": false, "kinetic_energy": "O 92%"}, {"frequency_cm-1": 428, "symmetry": "Bu (⊥ b)", "relative_intensity": 23, "raman_active": false, "kinetic_energy": "O 61%, Li 31%"}, {"frequency_cm-1": 458, "symmetry": "Bg", "relative_intensity": null, "raman_active": true, "kinetic_energy": "O 96%"}, {"frequency_cm-1": 470, "symmetry": "Ag", "relative_intensity": null, "raman_active": true, "kinetic_energy": "O 97%"}, {"frequency_cm-1": 498, "symmetry": "Au (∥ b)", "relative_intensity": 5, "raman_active": false, "kinetic_energy": "O 86%"}, {"frequency_cm-1": 584, "symmetry": "Au (∥ b)", "relative_intensity": 33, "raman_active": false, "kinetic_energy": "O 93%"}, {"frequency_cm-1": 585, "symmetry": "Bu (⊥ b)", "relative_intensity": 25, "raman_active": false, "kinetic_energy": "O 79%"}, {"frequency_cm-1": 587, "symmetry": "Bg", "relative_intensity": null, "raman_active": true, "kinetic_energy": "O 95%"}, {"frequency_cm-1": 680, "symmetry": "Ag", "relative_intensity": null, "raman_active": true, "kinetic_energy": "O 97%"}, {"frequency_cm-1": 688, "symmetry": "Au (∥ b)", "relative_intensity": 100, "raman_active": false, "kinetic_energy": "O 90%", "motion": "stretches Mo–O"}, {"frequency_cm-1": 688, "symmetry": "Bg", "relative_intensity": null, "raman_active": true, "kinetic_energy": "O 91%", "motion": "stretches Mo–O"}, {"frequency_cm-1": 755, "symmetry": "Bu (⊥ b)", "relative_intensity": 83, "raman_active": false, "kinetic_energy": "O 90%", "motion": "stretches Mo–O"}, {"frequency_cm-1": 756, "symmetry": "Ag", "relative_intensity": null, "raman_active": true, "kinetic_energy": "O 91%", "motion": "stretches Mo–O"}, {"frequency_cm-1": 807, "symmetry": "Bu (⊥ b)", "relative_intensity": 9, "raman_active": false, "kinetic_energy": "O 78%, Mo 21%", "motion": "stretches Mo–O"}, {"frequency_cm-1": 819, "symmetry": "Ag", "relative_intensity": null, "raman_active": true, "kinetic_energy": "O 81%, Mo 19%", "motion": "stretches Mo–O"}, {"frequency_cm-1": 842, "symmetry": "Bg", "relative_intensity": null, "raman_active": true, "kinetic_energy": "O 82%, Mo 18%", "motion": "stretches Mo–O"}, {"frequency_cm-1": 874, "symmetry": "Au (∥ b)", "relative_intensity": 9, "raman_active": false, "kinetic_energy": "O 81%, Mo 17%", "motion": "stretches Mo–O"}, {"frequency_cm-1": 908, "symmetry": "Bu (⊥ b)", "relative_intensity": 26, "raman_active": false, "kinetic_energy": "O 89%", "motion": "stretches Mo–O"}, {"frequency_cm-1": 944, "symmetry": "Ag", "relative_intensity": null, "raman_active": true, "kinetic_energy": "O 85%", "motion": "stretches Mo–O"}, {"frequency_cm-1": 945, "symmetry": "Au (∥ b)", "relative_intensity": 0, "raman_active": false, "kinetic_energy": "O 96%", "motion": "stretches Mo–O"}, {"frequency_cm-1": 946, "symmetry": "Bg", "relative_intensity": null, "raman_active": true, "kinetic_energy": "O 96%", "motion": "stretches Mo–O"}]}, "ground_state": {"method": "r²SCAN", "program": "dft", "energy_above_hull_meV_per_atom": 6, "magnetic_order": "none"}, "notes_on_the_results": {"notes": ["The second strongest line, at 755 cm⁻¹, is 83% as strong as the strongest, so a small error could make them change places.", "The Born charges, as means over directions and each element's atoms, are 1.47 for Li, 6.09 for Mo, 3.75 for Sb and −2.17 for O. A line's dipole needn't follow from the mean Born charges, since their principal values run from 1.04 to 2.07 for Li, from 4.87 to 7.33 for Mo, from 3.16 to 4.83 for Sb and from −4.84 to −0.89 for O."]}, "run_times": {"this_property": ["r²SCAN DFPT Γ-point phonons, permittivity and Born charges with their ground state (24 atoms, 48 k-points, further k-points of its own for the field's response): 58 s on 16 vCPUs (AMD EPYC)."]}}